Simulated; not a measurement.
{"formula": "TeSeO4", "space_group": "Cc", "property": "a calculation that gave no result", "of": {"calculation": "the vibrations' shifts with pressure"}, "method": {"name": "the vibrations' shifts with pressure, for the crystal as relaxed in r²SCAN", "program": "dft"}, "notes": ["The remaining notes are on the crystal's structure and ground state.", "The gap in r²SCAN is typically 20 to 30% too narrow, by our tests.", "With spin–orbit coupling a gap in r²SCAN is usually too narrow, so it needn't be nearer the real one than the gap without."], "caution": "Some of these results are doubtful; see the notes after them.", "structure": {"cell": {"a": 8.078, "b": 12.558, "c": 4.462, "beta": 123.4}, "sites": [["Te", "4a", 0, 0.1107, 0], ["Se", "4a", 0.0014, 0.3777, 0.2583], ["O", "4a", 0.1881, 0.3902, 0.1809], ["O", "4a", 0.3146, 0.1068, 0.3123], ["O", "4a", 0.498, 0.4528, 0.885], ["O", "4a", 0.4988, 0.2544, 0.8238]], "relaxed_in": "r²SCAN", "starting_structure": "a measured one from the Crystallography Open Database"}, "ground_state": {"method": "r²SCAN", "program": "dft", "energy_above_hull_meV_per_atom": 0, "magnetic_order": "none"}, "notes_on_the_results": {"notes": ["No shifts with pressure are given, since the cell's shape doesn't follow smoothly.", "The remaining notes are on the crystal's structure and ground state.", "The crystal's structure is within 0.1 Å of space group Ima2.", "The crystal's relaxation began in space group P1 with 12 atoms in the primitive cell, and ended within 0.03 Å of the higher symmetry of space group Cc."]}, "run_times": {"this_calculation": ["r²SCAN relaxation in a fixed cell, 11 runs (12 atoms, 210 k-points): from 15 s (1 step) to 76 s (13 steps) on 16 vCPUs (AMD EPYC), summing to 8.4 min."]}}